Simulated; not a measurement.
{"material": "amorphous Ge₂Nb₂O₉ on monolayer WSe₂", "family": "amorphous insulators on monolayer channels", "design": {"channel": "WSe2", "host": "Ge", "guest": "Nb", "share": 0.5, "nitrogen": 0}, "what": "one periodic stack of amorphous Ge₂Nb₂O₉ and monolayer WSe₂, with two interfaces", "formula": "Nb20W12Ge20H8O94Se24", "method": "A stack is periodic, with one perfect trigonal prismatic sheet of 12 formula units between the two faces of a film of the insulator. The film was melted and quenched alone by the learned potential PET-MAD, with every mass set to 25 u, and four hydrogens on each face, which extra anions balance (two H₂O in an oxide). Restraints kept it within 21 Å, the anions apart, and each hydrogen on an anion near its face. That potential, with D3's dispersion, laid the sheet on the film and set the stack's height. Then r²SCAN+rVV10 relaxed its atoms for up to about eight steps at Γ, and r²SCAN at one other k-point lined up the sheet and the film's middle by the potentials at their atoms. The insulator's edges are medians over 6 cells of the glass alone, which PET-MAD quenched and r²SCAN relaxed. They are from PBE0 with 1/ε∞ of exact exchange, in one snapshot of PET-MAD's zero-point and 300 K vibrations. The sheet is cut from the 2H crystal, as r²SCAN+rVV10 relaxes that. Its edges are the free sheet's in HSE06, each moved as spin–orbit coupling moves r²SCAN's. The code is our DFT code, but for the crystal, the spin–orbit shifts and the glass's ε∞, which are VASP's.", "check_against_measurements": {"summary": "This method failed its check, against 20 barriers for holes by photoemission on MoS₂ and WS₂ of one or more layers. A change of insulator was 1.31 eV off (root mean square), where 0.5 was allowed and predicting no change gives 1.28. The values were 1.0 eV off, and the worst, one each of TiO₂ and ZnO, 2.5 eV. Three changes of channel on silica were 0.95 eV off, against 0.57. Six conduction edges by internal photoemission were from 0.4 eV too low to 1.4 eV too high. These figures are from before hydrogen was tethered to the anions in the melt. The channel's gap, which the barrier for electrons subtracts, is unchecked, as are the density, the permittivity and the bonds.", "properties": {}}, "caveats": ["The barriers rest on the dipoles of the film's faces, which the potential and the assumed amount of hydrogen set, and the standard errors leave that out. The potential feels no long-range field, and nothing keeps a film unpolarised. So a stack's barriers are for the film's middle, between faces whose own can differ by 2 eV. An insulator that is grown on a sheet may meet it quite differently, and its screening of the sheet's gap isn't included.", "A stack has a gap if r²SCAN gives it over 0.3 eV at its one k-point. The others are averaged in, and the mean is unsound if they are the majority.", "By our own rule, a cell is partly crystallised if its cations' strongest Bragg peak is over half a perfect crystal's. Glassy ones have 0.15 to 0.4 of it, and some lie between.", "The hybrid's gaps of these glasses can miss those of real films by about 2 eV either way. Silica's is 9.9 eV against a measured 8.9 (Afanas'ev and Stesmans, 2000).", "The quick quench leaves defects in some films, such as molecules of water, or silicon with under four anions."], "this_stack": {"electron_barrier_ev": 0.176, "hole_barrier_ev": 4.29, "r2scan_gap_at_one_k_point_ev": 1.346}, "mean_of_all_stacks": {"electron_barrier_ev": -0.117, "hole_barrier_ev": 4.583, "percent_with_a_gap": 100.0}, "partly_crystallised": false, "strongest_bragg_peak_of_the_cations": 0.209, "closest_pair_across_without_hydrogen": {"atoms": "Se–O", "angstrom": 2.85}, "hydrogens_on_no_anion": 0, "oxygens_with_two_or_more_hydrogens": 1, "quench_ps": 15.0, "structure_from_learned_potential": {"lattice_angstrom": [[11.424, 0.0, 0.0], [-5.712, 9.894, 0.0], [0.0, 0.0, 28.461]], "sites_fractional": [["W", 0.151, 0.6561, 0.066], ["Se", 0.8169, 0.3223, 0.0075], ["Se", 0.8178, 0.3241, 0.1245], ["W", 0.3172, 0.9886, 0.0671], ["Se", 0.9848, 0.656, 0.0071], ["Se", 0.9842, 0.6562, 0.1241], ["W", 0.1509, 0.1565, 0.066], ["Se", 0.8182, 0.8238, 0.0073], ["Se", 0.8179, 0.8227, 0.1244], ["W", 0.3177, 0.4912, 0.0651], ["Se", 0.9846, 0.1567, 0.0077], ["Se", 0.9849, 0.1572, 0.1245], ["W", 0.4848, 0.8229, 0.0662], ["Se", 0.1496, 0.4894, 0.0074], ["Se", 0.1518, 0.49, 0.1243], ["W", 0.4845, 0.3227, 0.0661], ["Se", 0.1522, 0.9899, 0.0078], ["Se", 0.1491, 0.9885, 0.1241], ["W", 0.6519, 0.657, 0.0657], ["Se", 0.3181, 0.3227, 0.0073], ["Se", 0.3181, 0.326, 0.1231], ["W", 0.818, 0.9897, 0.0663], ["Se", 0.4856, 0.6576, 0.0071], ["Se", 0.4847, 0.6557, 0.1242], ["W", 0.6516, 0.1561, 0.0665], ["Se", 0.3181, 0.8236, 0.008], ["Se", 0.3179, 0.822, 0.125], ["W", 0.8179, 0.4898, 0.0657], ["Se", 0.4829, 0.1537, 0.0093], ["Se", 0.4854, 0.157, 0.1248], ["W", 0.9839, 0.8223, 0.0656], ["Se", 0.6507, 0.4887, 0.0074], ["Se", 0.651, 0.4901, 0.1239], ["W", 0.9839, 0.3235, 0.0661], ["Se", 0.6515, 0.9899, 0.0079], ["Se", 0.6512, 0.9894, 0.1248], ["Ge", 0.1958, 0.843, 0.7431], ["O", 0.0199, 0.7773, 0.7458], ["O", 0.5623, 0.6905, 0.3244], ["O", 0.5869, 0.9873, 0.3242], ["O", 0.668, 0.2425, 0.5679], ["Nb", 0.7405, 0.1266, 0.2898], ["O", 0.9168, 0.4186, 0.5201], ["Ge", 0.5017, 0.5208, 0.3429], ["O", 0.0767, 0.2638, 0.3829], ["Ge", 0.9589, 0.9312, 0.4914], ["Ge", 0.8761, 0.67, 0.7793], ["O", 0.6832, 0.6495, 0.2347], ["O", 0.075, 0.0891, 0.5183], ["O", 0.2617, 0.117, 0.8892], ["O", 0.3086, 0.4931, 0.6228], ["Nb", 0.7479, 0.5466, 0.2672], ["O", 0.7775, 0.8959, 0.6123], ["O", 0.2747, 0.2052, 0.613], ["Nb", 0.2495, 0.1711, 0.5439], ["Ge", 0.6238, 0.5149, 0.4423], ["O", 0.7639, 0.9632, 0.2677], ["O", 0.186, 0.2886, 0.2556], ["O", 0.3149, 0.3587, 0.5382], ["Nb", 0.2169, 0.1342, 0.2495], ["O", 0.5875, 0.8304, 0.5394], ["O", 0.9169, 0.4091, 0.3957], ["O", 0.5279, 0.3018, 0.731], ["O", 0.3573, 0.7295, 0.8488], ["Ge", 0.6719, 0.0573, 0.8049], ["Ge", 0.9335, 0.4982, 0.8482], ["O", 0.6035, 0.2694, 0.3933], ["O", 0.7934, 0.1005, 0.5467], ["O", 0.7798, 0.8751, 0.718], ["Ge", 0.6284, 0.2557, 0.8649], ["O", 0.932, 0.1882, 0.303], ["O", 0.876, 0.2217, 0.4582], ["O", 0.7004, 0.356, 0.6569], ["O", 0.712, 0.4107, 0.2311], ["O", 0.938, 0.4196, 0.7977], ["O", 0.7964, 0.1776, 0.6478], ["O", 0.6793, 0.6464, 0.4825], ["O", 0.427, 0.6106, 0.4884], ["Nb", 0.7798, 0.2305, 0.5097], ["Ge", 0.7021, 0.8209, 0.7734], ["O", 0.7434, 0.9548, 0.8122], ["O", 0.6072, 0.4687, 0.3174], ["O", 0.9479, 0.8147, 0.534], ["O", 0.161, 0.7096, 0.3104], ["Ge", 0.2356, 0.5602, 0.8613], ["Nb", 0.6322, 0.1732, 0.6255], ["O", 0.5325, 0.2388, 0.9142], ["O", 0.15, 0.366, 0.4787], ["Ge", 0.6868, 0.9549, 0.5802], ["O", 0.7543, 0.1686, 0.7584], ["O", 0.992, 0.4264, 0.6125], ["Nb", 0.1808, 0.8689, 0.4312], ["O", 0.7448, 0.2708, 0.3203], ["O", 0.2816, 0.9951, 0.7756], ["O", 0.9463, 0.6883, 0.2442], ["O", 0.5032, 0.9584, 0.788], ["O", 0.1831, 0.5318, 0.4095], ["O", 0.0452, 0.92, 0.4415], ["O", 0.9147, 0.8261, 0.3156], ["Nb", 0.1423, 0.3251, 0.3164], ["O", 0.1703, 0.9337, 0.2604], ["O", 0.1739, 0.8164, 0.4949], ["O", 0.5151, 0.2247, 0.8183], ["O", 0.9762, 0.3841, 0.707], ["O", 0.7629, 0.5328, 0.4115], ["O", 0.0311, 0.2343, 0.7756], ["O", 0.7032, 0.1687, 0.2303], ["O", 0.2876, 0.2611, 0.797], ["O", 0.5213, 0.543, 0.4034], ["Nb", 0.6518, 0.4612, 0.6895], ["Nb", 0.388, 0.188, 0.7686], ["O", 0.2077, 0.5628, 0.5436], ["O", 0.7782, 0.7392, 0.7997], ["O", 0.7777, 0.4086, 0.8768], ["O", 0.0295, 0.9329, 0.6564], ["Ge", 0.9235, 0.2969, 0.7592], ["O", 0.685, 0.1387, 0.8582], ["Nb", 0.7804, 0.4165, 0.367], ["Nb", 0.608, 0.7649, 0.4817], ["Nb", 0.8958, 0.9815, 0.3104], ["O", 0.0775, 0.5318, 0.8811], ["Nb", 0.5615, 0.8335, 0.3587], ["O", 0.1749, 0.931, 0.3576], ["O", 0.2743, 0.1447, 0.7037], ["Ge", 0.0446, 0.5184, 0.5617], ["O", 0.3299, 0.4118, 0.3334], ["Ge", 0.4095, 0.7812, 0.7902], ["O", 0.1211, 0.7095, 0.3991], ["O", 0.0826, 0.2498, 0.6519], ["Nb", 0.4786, 0.1887, 0.4417], ["O", 0.234, 0.8848, 0.684], ["Nb", 0.848, 0.8402, 0.6619], ["O", 0.373, 0.7427, 0.3592], ["O", 0.4452, 0.112, 0.6418], ["O", 0.576, 0.9842, 0.6125], ["O", 0.8016, 0.9097, 0.4804], ["Ge", 0.2062, 0.3465, 0.7739], ["O", 0.2586, 0.7358, 0.7596], ["Nb", 0.2559, 0.0396, 0.6515], ["O", 0.5304, 0.3616, 0.4699], ["O", 0.7627, 0.5307, 0.7469], ["O", 0.8693, 0.5546, 0.3195], ["O", 0.3514, 0.1382, 0.5039], ["Ge", 0.2824, 0.4825, 0.5144], ["O", 0.2409, 0.485, 0.8089], ["O", 0.3441, 0.1715, 0.3003], ["Nb", 0.2849, 0.3587, 0.6556], ["O", 0.575, 0.8331, 0.4252], ["Nb", 0.0691, 0.8012, 0.3006], ["O", 0.3668, 0.9891, 0.4289], ["O", 0.3301, 0.1898, 0.4026], ["O", 0.1337, 0.4807, 0.3202], ["O", 0.9459, 0.6508, 0.8317], ["O", 0.7714, 0.6531, 0.6636], ["O", 0.1999, 0.9723, 0.5798], ["O", 0.5225, 0.7278, 0.7693], ["O", 0.6166, 0.1689, 0.4779], ["O", 0.1039, 0.1116, 0.3272], ["Ge", 0.2486, 0.1082, 0.3521], ["Nb", 0.0452, 0.357, 0.4274], ["Ge", 0.0995, 0.8189, 0.5488], ["O", 0.2924, 0.5039, 0.9086], ["O", 0.0534, 0.6701, 0.5786], ["O", 0.7774, 0.9401, 0.3595], ["O", 0.2764, 0.4095, 0.7202], ["Ge", 0.1941, 0.6318, 0.3599], ["O", 0.4939, 0.4388, 0.6649], ["O", 0.3122, 0.1699, 0.1991], ["O", 0.0099, 0.0212, 0.2384], ["Ge", 0.9663, 0.3043, 0.6531], ["H", 0.953, 0.743, 0.2173], ["H", 0.6976, 0.2521, 0.2262], ["H", 0.9692, 0.0585, 0.2179], ["H", 0.6866, 0.7318, 0.245], ["H", 0.3857, 0.5292, 0.904], ["H", 0.2559, 0.1717, 0.8643], ["H", 0.2181, 0.0269, 0.8764], ["H", 0.4359, 0.1896, 0.9061]]}, "structure_after_r2scan": {"lattice_angstrom": [[11.424, 0.0, 0.0], [-5.712, 9.894, 0.0], [0.0, 0.0, 28.461]], "sites_fractional": [["W", 0.0895, 0.6161, 0.062], ["Se", 0.7564, 0.284, 0.0034], ["Se", 0.7567, 0.284, 0.1202], ["W", 0.2546, 0.9483, 0.0628], ["Se", 0.9224, 0.6167, 0.0034], ["Se", 0.9229, 0.6169, 0.1207], ["W", 0.0897, 0.117, 0.0618], ["Se", 0.7564, 0.7834, 0.0033], ["Se", 0.7559, 0.7837, 0.1207], ["W", 0.2552, 0.4501, 0.0611], ["Se", 0.9232, 0.1171, 0.0032], ["Se", 0.923, 0.1172, 0.1206], ["W", 0.4232, 0.7843, 0.0618], ["Se", 0.0892, 0.4507, 0.0026], ["Se", 0.0901, 0.4501, 0.1206], ["W", 0.4226, 0.2834, 0.0622], ["Se", 0.0895, 0.9496, 0.0034], ["Se", 0.0885, 0.95, 0.1211], ["W", 0.5902, 0.6162, 0.062], ["Se", 0.2565, 0.283, 0.0028], ["Se", 0.2559, 0.2858, 0.1198], ["W", 0.7559, 0.95, 0.0619], ["Se", 0.4243, 0.6178, 0.0032], ["Se", 0.4225, 0.6165, 0.1201], ["W", 0.5896, 0.1162, 0.0618], ["Se", 0.2555, 0.7833, 0.0033], ["Se", 0.2562, 0.782, 0.121], ["W", 0.7552, 0.4503, 0.0621], ["Se", 0.4195, 0.1141, 0.0047], ["Se", 0.424, 0.1158, 0.1205], ["W", 0.9227, 0.7839, 0.0621], ["Se", 0.5889, 0.4492, 0.0032], ["Se", 0.5888, 0.4498, 0.1212], ["W", 0.9239, 0.2845, 0.0618], ["Se", 0.5899, 0.9505, 0.0029], ["Se", 0.5895, 0.95, 0.1207], ["Ge", 0.2148, 0.8572, 0.745], ["O", 0.0389, 0.7915, 0.7465], ["O", 0.5752, 0.6966, 0.3248], ["O", 0.6014, 0.9929, 0.325], ["O", 0.6878, 0.2575, 0.5699], ["Nb", 0.7552, 0.1344, 0.2905], ["O", 0.933, 0.4321, 0.5192], ["Ge", 0.5159, 0.5276, 0.3441], ["O", 0.0895, 0.273, 0.3849], ["Ge", 0.9734, 0.9406, 0.4929], ["Ge", 0.8949, 0.6824, 0.7798], ["O", 0.696, 0.6545, 0.2357], ["O", 0.0886, 0.0984, 0.5203], ["O", 0.295, 0.1416, 0.8928], ["O", 0.327, 0.5099, 0.6217], ["Nb", 0.762, 0.5538, 0.2676], ["O", 0.7941, 0.9085, 0.6125], ["O", 0.2922, 0.2156, 0.6143], ["Nb", 0.2629, 0.1794, 0.5454], ["Ge", 0.64, 0.5258, 0.4436], ["O", 0.781, 0.9749, 0.2682], ["O", 0.2019, 0.3002, 0.2583], ["O", 0.3275, 0.3673, 0.5404], ["Nb", 0.2365, 0.1476, 0.2501], ["O", 0.601, 0.8412, 0.5401], ["O", 0.9339, 0.4218, 0.3969], ["O", 0.5397, 0.3194, 0.7327], ["O", 0.3743, 0.7318, 0.8506], ["Ge", 0.6917, 0.0682, 0.803], ["Ge", 0.9475, 0.5048, 0.8477], ["O", 0.615, 0.2788, 0.3946], ["O", 0.809, 0.1121, 0.5475], ["O", 0.7964, 0.8815, 0.7183], ["Ge", 0.6505, 0.266, 0.8658], ["O", 0.9481, 0.1985, 0.3045], ["O", 0.8879, 0.2303, 0.459], ["O", 0.7173, 0.3662, 0.6596], ["O", 0.7244, 0.4165, 0.2325], ["O", 0.9318, 0.4205, 0.7958], ["O", 0.8139, 0.1886, 0.6483], ["O", 0.6978, 0.6584, 0.4834], ["O", 0.4434, 0.6177, 0.4899], ["Nb", 0.7947, 0.242, 0.5107], ["Ge", 0.7192, 0.8299, 0.7742], ["O", 0.762, 0.9654, 0.8121], ["O", 0.623, 0.4768, 0.3193], ["O", 0.9641, 0.8256, 0.536], ["O", 0.1747, 0.7196, 0.3133], ["Ge", 0.2498, 0.561, 0.8596], ["Nb", 0.6488, 0.1848, 0.6271], ["O", 0.5586, 0.2221, 0.9171], ["O", 0.1631, 0.3729, 0.4807], ["Ge", 0.7018, 0.9658, 0.5805], ["O", 0.7696, 0.1694, 0.7537], ["O", 0.0053, 0.4345, 0.611], ["Nb", 0.1969, 0.8808, 0.432], ["O", 0.7588, 0.2763, 0.3229], ["O", 0.3011, 0.0104, 0.7764], ["O", 0.9628, 0.6914, 0.2448], ["O", 0.5195, 0.9683, 0.791], ["O", 0.1992, 0.5414, 0.412], ["O", 0.06, 0.931, 0.4432], ["O", 0.9346, 0.8377, 0.3149], ["Nb", 0.156, 0.334, 0.318], ["O", 0.1924, 0.9453, 0.2597], ["O", 0.1908, 0.8294, 0.4961], ["O", 0.5333, 0.2399, 0.8205], ["O", 0.9955, 0.3969, 0.7064], ["O", 0.7782, 0.5398, 0.4135], ["O", 0.0451, 0.2452, 0.7741], ["O", 0.7184, 0.1782, 0.232], ["O", 0.3046, 0.2801, 0.7963], ["O", 0.5392, 0.5559, 0.4046], ["Nb", 0.6669, 0.4731, 0.6899], ["Nb", 0.4053, 0.2038, 0.772], ["O", 0.2232, 0.5754, 0.5428], ["O", 0.7981, 0.7516, 0.8009], ["O", 0.7926, 0.4247, 0.8773], ["O", 0.0468, 0.9442, 0.6567], ["Ge", 0.9355, 0.3055, 0.7577], ["O", 0.7212, 0.1632, 0.8537], ["Nb", 0.7957, 0.4256, 0.3678], ["Nb", 0.6229, 0.7742, 0.4826], ["Nb", 0.914, 0.9925, 0.3105], ["O", 0.0917, 0.5345, 0.879], ["Nb", 0.5778, 0.8408, 0.3592], ["O", 0.1886, 0.9397, 0.3589], ["O", 0.2888, 0.1533, 0.7055], ["Ge", 0.0603, 0.5303, 0.561], ["O", 0.3437, 0.4163, 0.337], ["Ge", 0.4263, 0.7905, 0.7927], ["O", 0.1395, 0.72, 0.4022], ["O", 0.101, 0.2631, 0.6492], ["Nb", 0.4918, 0.1988, 0.4427], ["O", 0.2521, 0.8966, 0.6855], ["Nb", 0.8646, 0.8513, 0.6617], ["O", 0.3891, 0.7513, 0.3609], ["O", 0.4619, 0.1233, 0.6434], ["O", 0.5921, 0.9964, 0.6129], ["O", 0.8164, 0.9203, 0.4826], ["Ge", 0.2199, 0.3596, 0.7719], ["O", 0.2769, 0.7502, 0.7618], ["Nb", 0.2721, 0.0518, 0.6537], ["O", 0.5437, 0.3721, 0.471], ["O", 0.7791, 0.5467, 0.7463], ["O", 0.882, 0.5613, 0.3208], ["O", 0.3641, 0.1482, 0.5048], ["Ge", 0.2968, 0.4909, 0.5154], ["O", 0.2446, 0.5014, 0.8027], ["O", 0.3595, 0.18, 0.3023], ["Nb", 0.3045, 0.3745, 0.6539], ["O", 0.5925, 0.8431, 0.4263], ["Nb", 0.0869, 0.8121, 0.2987], ["O", 0.3834, 0.9987, 0.4303], ["O", 0.3405, 0.1961, 0.4049], ["O", 0.1535, 0.4929, 0.3219], ["O", 0.967, 0.6602, 0.8307], ["O", 0.7875, 0.6649, 0.6626], ["O", 0.2176, 0.9844, 0.5807], ["O", 0.5396, 0.7389, 0.77], ["O", 0.6307, 0.1803, 0.4802], ["O", 0.1181, 0.1219, 0.3295], ["Ge", 0.262, 0.1167, 0.3534], ["Nb", 0.0591, 0.3667, 0.4291], ["Ge", 0.1169, 0.8311, 0.5499], ["O", 0.2967, 0.4728, 0.8981], ["O", 0.071, 0.6818, 0.5795], ["O", 0.7921, 0.9458, 0.3592], ["O", 0.2915, 0.4215, 0.7179], ["Ge", 0.2108, 0.6414, 0.3621], ["O", 0.5106, 0.4502, 0.663], ["O", 0.3374, 0.1983, 0.2016], ["O", 0.0278, 0.035, 0.2414], ["Ge", 0.9836, 0.316, 0.6525], ["H", 0.9756, 0.7264, 0.2132], ["H", 0.7138, 0.2622, 0.2271], ["H", 0.9848, 0.0617, 0.2179], ["H", 0.6967, 0.7377, 0.2427], ["H", 0.3534, 0.529, 0.9239], ["H", 0.2789, 0.2133, 0.8831], ["H", 0.2075, 0.0615, 0.8962], ["H", 0.462, 0.1827, 0.9103]]}, "definitions": "The barrier for holes is the channel's valence edge less the insulator's, and that for electrons is the insulator's conduction edge less the channel's. By our own rule, the glass's valence edge passes over one filled level for every 20 anions, which in oxides usually puts it 0.2 to 0.7 eV under the highest, and with nitrogen can put it further. Its conduction edge passes over up to as many empty levels that are spread over fewer than ten atoms.", "run_times": ["r²SCAN and HSE06 on the channel in our DFT code, 2 runs (3 to 12 atoms): 24 to 45 s each on 16 vCPUs (AMD EPYC, Intel Xeon).", "melt, quench and vibrations of the glass with PET-MAD, 6 runs (104 atoms): 2,745 to 3,048 s each on 4 vCPUs (AMD EPYC).", "r²SCAN relaxation of the glass in our DFT code, 6 runs (104 atoms): 294 to 513 s each on 16 vCPUs (AMD EPYC, Intel Xeon).", "levels of the glass in our DFT code, once with HSE06 and twice with dielectric-dependent PBE0, 6 runs (104 atoms): 344 to 801 s each on 16 vCPUs (AMD EPYC).", "melt and quench of the film with PET-MAD, 16 runs (142 atoms): 1,594 to 2,829 s each on 4 vCPUs (AMD EPYC).", "relaxation of the sheet on the film with PET-MAD and D3, 16 runs (178 atoms): 374 to 733 s each on 4 vCPUs (AMD EPYC).", "r²SCAN+rVV10 relaxation of the stack in our DFT code, 16 runs (178 atoms): 95 to 278 s each on 16 vCPUs (AMD EPYC, Intel Xeon)."]}